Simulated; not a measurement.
{"formula": "SrPd2InGa", "space_group": "P4/nmm", "property": "orbital make-up of the electronic states", "method": {"name": "r²SCAN, with Löwdin's projections of the states", "program": "our DFT code", "known_error": "In our tests on 61 crystals, our DFT code and VASP agreed within 0.05 eV on a centre and 1 point on a share nine times in ten, but another choice of orbitals often changes a share by 10 to 60% of itself, and typically moves a centre by 0.1 eV, or by 0.3 for an early metal's d and 0.7 for a metal's p."}, "notes": ["Our DFT code projects the states on free atoms' orbitals, made orthogonal by Löwdin's method, and our own script averages over energy, so counts and shares are approximate.", "A shell's centre is the mean energy of the middle 80% of its filled states, over all its element's atoms, and its marks are the means around their 10% and 90% points. Its count includes its share of the bonds, so a formally empty shell has one too.", "Energies are from the Fermi level, and states are counted down to −12 eV, or −17 for In 5s, In 5p, Ga 4s and Ga 4p. A shell may have gaps between its marks, so its centre is a mean and needn't be a level. Weight in a distant band can pull a mark far out, and the centre too.", "Densities of states are of both spins, and are converged to about 5%, except beside narrow peaks and in dips. Those at the Fermi level are averaged over about 0.1 eV, so beside a steep edge they take in its tail.", "The rest of the states lies in shells that aren't named, such as most elements' outer s, or in no orbital, as between the atoms. Most metals' empty p shells aren't projected on, so their neighbours' counts and shares take in part of that weight.", "The empty d shell of Sr is projected on for the shares, and not for the counts.", "The d shell of Sr is wide enough to take in part of the neighbours' states, so its weight at the Fermi level can be too high.", "These states are calculated without spin–orbit coupling, which would split In 5p."], "structure": {"origin_choice": 2, "cell": {"a": 4.501, "c": 10.588}, "sites": [["Sr", "2c", 0.25, 0.25, 0.233], ["Pd", "2a", 0.75, 0.25, 0], ["Pd", "2c", 0.25, 0.25, 0.652], ["In", "2b", 0.75, 0.25, 0.5], ["Ga", "2c", 0.25, 0.25, 0.8891]], "relaxed_in": "r²SCAN", "starting_structure": "a calculated one from the Open Quantum Materials Database"}, "values": {"filled_shells": {"Pd 4d": {"electrons_per_atom": 9.4, "centre_eV": -3.19, "lower_mark_eV": -4.3, "upper_mark_eV": -2.2}, "In 5s": {"electrons_per_atom": 1.2, "centre_eV": -5.58, "lower_mark_eV": -8.1, "upper_mark_eV": -1.2}, "In 5p": {"electrons_per_atom": 2.2, "centre_eV": -2.8, "lower_mark_eV": -6.5, "upper_mark_eV": -0.3}, "Ga 4s": {"electrons_per_atom": 1.4, "centre_eV": -6.54, "lower_mark_eV": -7.9, "upper_mark_eV": -1.6}, "Ga 4p": {"electrons_per_atom": 2.3, "centre_eV": -2.61, "lower_mark_eV": -4.6, "upper_mark_eV": -0.4}}, "states_at_the_fermi_level_per_eV_per_atom": 0.48, "mean_states_per_eV_per_atom_in_ranges_from_the_fermi_level": {"−1.5 to 0 eV": 0.41, "−0.3 to 0 eV": 0.52, "0 to 0.3 eV": 0.44, "0 to 1.5 eV": 0.44}, "shares_at_the_fermi_level_percent": {"In 5p": 26, "Ga 4p": 21, "Pd 4d": 20, "Sr 4d": 17, "Ga 4s": 4, "In 5s": 3, "the rest": 9}, "states_at_the_fermi_level_per_eV_per_atom_of_its_element": {"Sr 4d": 0.41, "Pd 4d": 0.24, "In 5s": 0.067, "In 5p": 0.64, "Ga 4s": 0.085, "Ga 4p": 0.51}}, "ground_state": {"method": "r²SCAN", "program": "our DFT code", "energy_above_hull_meV_per_atom": 20, "magnetic_order": "none"}, "notes_on_the_results": {"notes": ["Within 1.5 eV of the Fermi level the density of states, per eV and atom and averaged over about 0.1 eV, is highest (0.54) at +0.50 eV. Within 1.5 eV of the Fermi level it is lowest (0.28) at the lower end of that range."]}, "run_times": {"this_property": ["Our DFT code, r²SCAN single point with density of states, 2 runs (10 atoms, 256 k-points, 1,575-point k-mesh for the density of states): 12 s each on 16 vCPUs (AMD EPYC).", "Of these, the runs added for the analysis of the shells used 3.2 vCPU-minutes.", "Of these, the runs added for the analysis of the Fermi level used 3.2 vCPU-minutes."]}}